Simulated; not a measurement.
{"formula": "RuGa3", "space_group": "P4_2/mnm", "property": "surface energy and band edges", "of": {"face": "(1 1 1)", "termination": "half a plane of Ga, with Ga at 0.16 Å beneath it as cut"}, "method": {"name": "r²SCAN on a slab", "program": "dft", "known_error": "In our r²SCAN tests on ten faces, ionisation energies were 0.8 eV too low on average and up to 1.7 (MgO and ZnO), and seven faces' affinities 0.4 eV off on average and up to 1.2; the surface energy is untested."}, "notes": ["The band edges given are the crystal's own.", "The surface stress is rough: in our test on one face of a metal, it went from 0.8 to 1.9 N/m with the mesh and the thickness.", "The cut leaves half of one plane on each side, and a face that ends in a whole plane can have very different values.", "The cut breaks 24.2 Ga–Ga (2.82 to 3.15 Å), 13.5 Ru–Ga (2.43 to 2.57 Å) and 1.3 Ru–Ru (2.92 Å) bonds per nm², for the two new faces together.", "The slab is bare and stoichiometric. A learned potential (PET-OMat) chose its cut and starting positions, from which r²SCAN relaxed it, with its middle held. A reconstruction may have been missed.", "The remaining notes are on the crystal's structure and ground state.", "In an intermetallic compound, boride, carbide or silicide of a transition metal, the gap in r²SCAN can be too wide as well as too narrow."], "caution": "Some of these results are doubtful; see the notes after them.", "values": {"surface_energy_J_per_m2": 1.39, "ionisation_energy_eV": 4.58, "electron_affinity_eV": 4.0, "work_function_eV": 4.36, "gap_at_face_eV": 0.0, "tensile_surface_stress_averaged_over_directions_N_per_m": 1.4, "outer_atoms_move_out_from_slab_middle_A": {"Ga": -0.25}}, "structure": {"cell": {"a": 6.461, "c": 6.727}, "sites": [["Ru", "4f", 0.1598, 0.1598, 0], ["Ga", "4c", 0, 0.5, 0], ["Ga", "8j", 0.3455, 0.3455, 0.2655]], "relaxed_in": "r²SCAN", "starting_structure": "a measured one from the Crystallography Open Database", "slab": {"atoms": 160, "thickness_A": 18.9, "surface_cell": {"a": 9.14, "b": 16.26, "gamma": 90.0}}}, "ground_state": {"method": "r²SCAN", "program": "dft", "energy_above_hull_meV_per_atom": 0, "magnetic_order": "none"}, "notes_on_the_results": {"notes": ["Relaxing moves Ga atoms by up to 1.8 Å, so the values are of a face that has rearranged, and may no longer end as it was cut.", "The face has states of its own at the Fermi level. Moments or a larger reconstruction could open a gap and lower the energy.", "HSE06 wasn't run on this slab, and so gives no band edges, but it gives the crystal a gap of 0.80 eV. In our tests on eight semiconductors of Ru or Ir, HSE06's gaps were 0.3 eV wider than measured on average, and r²SCAN's were the nearer in six.", "Another cut of this face gives 1.38 J/m², as the mean of its two sides."]}, "run_times": {"this_property": ["The learned potential PET-OMat, first guess at the structure, which DFT may not use (16 atoms): 9 s on 4 vCPUs (AMD EPYC).", "The learned potential PET-OMat, screening and relaxations of candidate slabs, 3 runs (at most 128 atoms): from 49 s (1 face) to 6.5 min (13 faces) on 16 vCPUs, summing to 10 min.", "r²SCAN single point, 27 runs: from 12 s (32 atoms, 75 k-points) to 8.6 min (160 atoms, 24 k-points, cell with vacuum) on 16 vCPUs, summing to 65 min.", "r²SCAN single point, 3 runs: from 13 s (16 atoms, 5×5×5 k-mesh) to 46 s (32 atoms, 16 k-points, cell with vacuum) on 4 vCPUs (AMD EPYC), summing to 98 s.", "r²SCAN single point, 4 runs: from 17 s (16 atoms, 648 k-points) to 2.2 min (96 atoms, 24 k-points, cell with vacuum) on 16 vCPUs (AMD EPYC), summing to 4.4 min.", "r²SCAN single point (32 atoms, 432 k-points): 5 s on one H100 GPU.", "r²SCAN relaxation in a fixed cell (48 atoms, 9 k-points, cell with vacuum, 9 steps): 6.4 min on 4 vCPUs (Intel Xeon).", "r²SCAN relaxation in a fixed cell (48 atoms, 16 k-points, cell with vacuum, 6 steps): 50 s on 16 vCPUs (AMD EPYC).", "r²SCAN relaxation in a fixed cell, 2 runs (96 atoms, cell with vacuum): 7 s (6 k-points, 9 steps) and 8 s (12 k-points, 6 steps) on one H100 GPU.", "r²SCAN relaxation in a fixed cell, 14 runs (cell with vacuum): from 37 s (32 atoms, 16 k-points, 8 steps) to 8.4 min (96 atoms, 18 k-points, 8 steps) on 16 vCPUs (AMD EPYC), summing to 49 min.", "HSE06 single point with band energies (16 atoms, 54 k-points, bands at 5 k-points): 33 s on 16 vCPUs (AMD EPYC).", "r²SCAN single point with band energies, 2 runs (16 atoms, bands at 1 k-point): 10 s (5×5×5 k-mesh) and 11 s (54 k-points) on 4 vCPUs (AMD EPYC).", "HSE06 single point, 5 runs (cell with vacuum): from 2.3 min (32 atoms, 16 k-points) to 13 min (64 atoms, 8 k-points) on 16 vCPUs (AMD EPYC), summing to 43 min.", "Together these used 47 vCPU-hours and 20 s of an H100.", "These runs were for 6 cuts of its faces together."]}}